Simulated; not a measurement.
{"formula": "Pb2MgNpO6", "space_group": "C2/m", "property": "relaxed structure and formation energy", "method": {"name": "r²SCAN+U (U = 1 eV on Np)", "program": "dft", "known_error": "On 18 oxides and halides of Np and Pu in our tests, each left out of the fit of its elements' energies, it missed measured formation enthalpies by 0.04 eV per atom on average, but, partly against estimated enthalpies, it put some halides 0.05 to 0.27 too low."}, "notes": ["A learned potential took the relaxation's first steps, and DFT finished it. No distortion of lower symmetry was looked for, except any that an order of spins or orbitals brings, so the crystal may be unstable against one.", "The values with spin–orbit coupling rest on a further run, with no atom moved and the spins started along c. All the others leave it out. Without spin–orbit coupling, the formation energy of a compound of Pb or Bi is probably too low.", "The hull is built from a list of measured and predicted phases of these elements, in the same method. Most of those were relaxed by a learned potential and then loosely by DFT, which in a few left the potential's cell as it was.", "The energies of the metals with a U, and of O₂, F₂ and Cl₂, each have a shift that is fitted to measured formation enthalpies.", "A label such as O1 counts that element's sites, in the structure's order.", "The formation energy is relative to fcc Pb, hcp Mg, Np's fitted energy and O₂'s fitted energy.", "Our list of phases has no other structure of this formula, so none was compared.", "The moments on neptunium are the spins alone, without the orbital moment, which opposes the spin and is usually as large or larger. The real moments on neptunium, and their order, may be quite different, or they may vanish.", "Neptunium has no stable isotope, so this crystal is radioactive.", "Its gap is called direct or indirect in the zone of the magnetic cell, which is twice as large as the crystal's primitive cell and folds its bands.", "The formation energy isn't corrected for spin–orbit coupling.", "In our tests on NpO₂ and PuO₂, the gap in r²SCAN+U was 0.9 to 1.4 eV too narrow (against the measured gaps in McCleskey et al., J. Appl. Phys. 113, 013515, 2013).", "With spin–orbit coupling a gap in r²SCAN+U is usually too narrow, so it needn't be nearer the real one than the gap without.", "r²SCAN+U can choose the wrong magnetic order, or give one to a crystal that really has none."], "caution": "Some of these results are doubtful; see the notes after them.", "structure": {"cell": {"a": 9.936, "b": 5.836, "c": 5.952, "beta": 125.9}, "sites": [["Pb", "4i", 0.253, 0, 0.7858], ["Mg", "2a", 0, 0, 0], ["Np", "2d", 0, 0.5, 0.5], ["O", "4i", 0.2594, 0, 0.3292], ["O", "8j", 0.0488, 0.2493, 0.7988]], "relaxed_in": "r²SCAN+U (U = 1 eV on Np)", "before_relaxation": {"source": "a calculated one from the Alexandria database", "space_group": "P2_1/c", "cell": {"a": 5.858, "b": 5.876, "c": 10.147, "beta": 125.19}, "sites": [["Pb", "4e", 0.2429, 0.0247, 0.7478], ["Mg", "2a", 0, 0, 0], ["Np", "2d", 0.5, 0, 0.5], ["O", "4e", 0.1845, 0.212, 0.4662], ["O", "4e", 0.2505, 0.7202, 0.4621], ["O", "4e", 0.3228, 0.0142, 0.2535]]}}, "values": {"formation_energy_eV_per_atom": -2.321, "energy_above_hull_meV_per_atom": 23, "band_gap_eV": 2.08, "gap_is_direct": false, "least_direct_gap_eV": 2.1, "density_g_per_cm3": 9.17, "volume_Å3_per_atom": 13.98, "magnetic_order": "antiferromagnetic", "kind_of_order_is_decided_in_this_method": false, "net_moment_μB_per_formula_unit": 0.0, "band_gap_with_spin_orbit_eV": 1.8, "dimensions_of_bonding": 3, "is_polar": false, "nearest_neighbours_Å": {"Np–O": 1.97, "Mg–O": 2.11, "Pb–O": 2.53}, "neighbours": {"Pb": "7 O (4 at 2.53, 1 at 2.76 and 2 at 2.98 Å) [3 more O at 3.20 to 3.24 Å]", "Mg": "6 O (4 at 2.11 and 2 at 2.14 Å) [MgO₆ octahedron, angles 87 to 93°]", "Np": "6 O (2 at 1.97 and 4 at 2.13 Å) [NpO₆ octahedron, angles 87 to 93°]", "O1": "1 Np at 1.97 Å, 1 Mg at 2.14 Å and 3 Pb (1 at 2.76 and 2 at 2.98 Å)", "O2": "1 Mg at 2.11 Å, 1 Np at 2.13 Å and 2 Pb at 2.53 Å"}, "shortest_distances_of_other_pairs_Å": {"Pb–Mg": 3.42, "Pb–Np": 3.44, "Pb–Pb": 3.9}, "lowest_mixture_of_other_formulas": [{"formula": "PbNpO4", "space_group": "Pbcm", "share_of_atoms": 0.6, "formation_energy_eV_per_atom": -2.451, "structure_is_by_analogy": true}, {"formula": "MgO", "space_group": "Fm-3m", "share_of_atoms": 0.2, "formation_energy_eV_per_atom": -3.047, "structure_is_from": "the Materials Project"}, {"formula": "PbO", "space_group": "P4/nmm", "share_of_atoms": 0.2, "formation_energy_eV_per_atom": -1.322, "structure_is_from": "the Materials Project"}], "energy_above_that_mixture_meV_per_atom": 23}, "notes_on_the_results": {"notes": ["The lowest orders that were compared lie within 1 meV per magnetic atom of each other, so in this method the crystal would order only below about 10 K, if at all, unless other pairs of spins couple more strongly.", "The crystal's relaxation began in space group P2_1/c with 20 atoms in the primitive cell, and ended within 0.03 Å of the higher symmetry of space group C2/m.", "Through its 7 O, Pb shares edges with 4 Pb, 3 Mg and 3 Np, and corners with 2 Pb, 1 Mg and 1 Np. Through its 6 O, Mg shares edges with 6 Pb, and corners with 2 Pb and 6 Np. Through its 6 O, Np shares edges with 6 Pb, and corners with 2 Pb and 6 Mg.", "The magnetic order is undecided, since the lowest states are too close to rank with confidence.", "Occupations of the f shells' natural orbitals, out of 1 for each spin, with U = 1 eV on Np: Np, majority 0.99, 0.44, 0.32 × 2, 0.15, 0.14, 0.11 and minority 0.34, 0.23 × 2, 0.14 × 2, 0.11, 0.01. These 5f orbitals are found without spin–orbit coupling, which would mix them, so the real states are combinations of them.", "The electrons with a U may settle in several states, and this is the lowest that a search found in this cell."]}, "run_times": {"relaxation_and_ground_state": ["The learned potential PET-OMat, first guess at the structure, which DFT may not use (20 atoms): 12 s on 4 vCPUs (AMD EPYC).", "r²SCAN+U single point, 8 runs (20 atoms): from 19 s (36 k-points, light settings) to 72 s (36 k-points, spin-polarised) on 4 vCPUs (Intel Xeon), summing to 6.5 min.", "r²SCAN+U single point, 9 runs (spin-polarised): from 19 s (40 atoms, 16 k-points, light settings) to 2.3 min (40 atoms, 84 k-points) on 16 vCPUs, summing to 7.4 min.", "r²SCAN+U search for the lowest filling of the orbitals, 2 runs (20 atoms, 8 k-points, spin-polarised, light settings): 31 s to 2.7 min each on 4 vCPUs (Intel Xeon).", "r²SCAN+U relaxation, 6 runs (spin-polarised): from 52 s (20 atoms, 36 k-points, 4 steps) to 7.8 min (40 atoms, 16 k-points, 13 steps) on 16 vCPUs (Intel Xeon), summing to 20 min.", "r²SCAN+U single point with band energies, 3 runs (20 atoms, spin-polarised): from 19 s (24 k-points, bands at 13 k-points) to 2.1 min (150 k-points, bands at 146 k-points) on 16 vCPUs (Intel Xeon), summing to 3.9 min.", "r²SCAN+U+SOC single point with band energies, 2 runs (20 atoms, 24 k-points): 4.6 min (bands at 13 k-points) and 18 min (with a search for the band edges over many further k-points) on 16 vCPUs (Intel Xeon).", "Together these used 15 vCPU-hours."]}}